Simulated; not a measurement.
{"series": "Ions by the loss of O from CrOₙ, in the gas", "what_changes": "the number of O ligands, n", "about": "These values are gathered from the members' own records, and the series may have further members that aren't given here. A pair of members is compared in the methods that have both. The methods disagree on it if two put it in opposite orders, each by more than any stated margin, and it's otherwise too close to tell if one is within that margin. Signs are counted likewise. A percentage is null where the mean size is within the margin. Agreement between methods doesn't show that they're right.", "quantities": [{"quantity": "the threshold at 0 K of dissociative attachment, with the electron on what is lost, in eV", "methods_and_checks": ["A threshold is the least energy that an electron has to bring for the parts at rest, with no barrier or resonance calculated, and a negative one means that the step gives out energy. Single points in PySCF, in a triple-zeta basis with diffuse functions (quadruple zeta for CCSD(T)), on ωB97X-D3(BJ) structures, with a shared spin–orbit shift and, unless the value is vertical, zero-point energy. A member may never have been made. Each ion has the lowest form that any start reached. Other isomers weren't searched for, and may lie lower. Thresholds of attachment aren't checked against measurements."], "members": [{"member": "e⁻ + CrO → Cr + O⁻", "note": "ωB97M-V is 0.45 eV from CCSD(T) for this value, so the main value is unsure. CCSD(T) is unsure, since its triples move it by 0.61 eV for this value. Its own record has more doubts.", "ωB97M-V": 2.74, "PBE0-D3(BJ)": 2.76, "r²SCAN-D4": 3.18, "B2GP-PLYP-D3(BJ)": 2.58, "CCSD(T)": 3.19}, {"member": "e⁻ + CrO2 → CrO + O⁻", "note": "ωB97M-V is 0.61 eV from CCSD(T) for this value, so the main value is unsure. CCSD(T) is unsure, since its triples move it by 1.04 eV for this value. Its own record has more doubts.", "ωB97M-V": 3.58, "PBE0-D3(BJ)": 3.57, "r²SCAN-D4": 3.95, "B2GP-PLYP-D3(BJ)": 4.67, "CCSD(T)": 4.19}, {"member": "e⁻ + CrO3 → CrO2 + O⁻", "note": "ωB97M-V is 1.05 eV from CCSD(T) for this value, so the main value is unsure. CCSD(T) is unsure, since its triples move it by 1.39 eV for this value. Its own record has more doubts.", "ωB97M-V": 2.44, "PBE0-D3(BJ)": 2.59, "r²SCAN-D4": 3.52, "B2GP-PLYP-D3(BJ)": 4.49, "CCSD(T)": 3.49}], "agreement": {"margin": 0.05, "all methods": {"on_each_member's_sign": {"agree": 3, "disagree": 0}, "on_each_pair's_order": {"agree": 2, "disagree": 1}}, "PBE0-D3(BJ) against ωB97M-V": {"on_each_member's_sign": {"agree": 3, "disagree": 0}, "on_each_pair's_order": {"agree": 3, "disagree": 0}, "mean_difference": 0.0533, "mean_absolute_difference_as_percent_of_the_mean_size": 2.1, "mean_absolute_difference_in_changes_between_members_as_percent_of_their_mean_size": 14.0}, "r²SCAN-D4 against ωB97M-V": {"on_each_member's_sign": {"agree": 3, "disagree": 0}, "on_each_pair's_order": {"agree": 2, "disagree": 1}, "mean_difference": 0.63, "mean_absolute_difference_as_percent_of_the_mean_size": 21.6, "mean_absolute_difference_in_changes_between_members_as_percent_of_their_mean_size": 62.3}, "B2GP-PLYP-D3(BJ) against ωB97M-V": {"on_each_member's_sign": {"agree": 3, "disagree": 0}, "on_each_pair's_order": {"agree": 2, "disagree": 1}, "mean_difference": 0.993, "mean_absolute_difference_as_percent_of_the_mean_size": 37.7, "mean_absolute_difference_in_changes_between_members_as_percent_of_their_mean_size": 193.9}, "CCSD(T) against ωB97M-V": {"on_each_member's_sign": {"agree": 3, "disagree": 0}, "on_each_pair's_order": {"agree": 2, "disagree": 1}, "mean_difference": 0.703, "mean_absolute_difference_as_percent_of_the_mean_size": 24.1, "mean_absolute_difference_in_changes_between_members_as_percent_of_their_mean_size": 52.6}}}, {"quantity": "the threshold at 0 K of dissociative ionisation, in eV", "methods_and_checks": ["A threshold is the least energy that an electron has to bring for the parts at rest, with no barrier or resonance calculated, and a negative one means that the step gives out energy. Single points in PySCF, in a triple-zeta basis with diffuse functions (quadruple zeta for CCSD(T)), on ωB97X-D3(BJ) structures, with a shared spin–orbit shift and, unless the value is vertical, zero-point energy. A member may never have been made. Each ion has the lowest form that any start reached. Other isomers weren't searched for, and may lie lower. The check that follows covers only the members that are marked as within it. On 16 measured thresholds of dissociative ionisation (of halomethanes, three hydrides and three carbonyls), ωB97M-V is off by a mean of 0.25 eV (2.1%), which passes the limit of 3% that was set beforehand, as do its trends."], "members": [{"member": "e⁻ + CrO → Cr⁺ + O + 2 e⁻", "note": "ωB97M-V is 0.38 eV from CCSD(T) for this value, so the main value is unsure. CCSD(T) is unsure, since its triples move it by 0.87 eV for this value. Its own record has more doubts.", "ωB97M-V": 10.98, "PBE0-D3(BJ)": 11.2, "r²SCAN-D4": 12.04, "B2GP-PLYP-D3(BJ)": 10.72, "CCSD(T)": 11.36}, {"member": "e⁻ + CrO2 → CrO⁺ + O + 2 e⁻", "note": "ωB97M-V is 0.63 eV from CCSD(T) for this value, so the main value is unsure. CCSD(T) is unsure, since its triples move it by 1.30 eV for this value. Its own record has more doubts.", "ωB97M-V": 13.07, "PBE0-D3(BJ)": 13.17, "r²SCAN-D4": 13.86, "B2GP-PLYP-D3(BJ)": 14.27, "CCSD(T)": 13.7}, {"member": "e⁻ + CrO3 → CrO2⁺ + O + 2 e⁻", "note": "ωB97M-V is 0.49 eV from CCSD(T) for this value, so the main value is unsure. CCSD(T) is unsure, since its triples move it by 0.92 eV for this value.", "ωB97M-V": 13.77, "PBE0-D3(BJ)": 13.86, "r²SCAN-D4": 14.51, "B2GP-PLYP-D3(BJ)": 14.54, "CCSD(T)": 14.26}], "agreement": {"margin": 0.05, "all methods": {"on_each_member's_sign": {"agree": 3, "disagree": 0}, "on_each_pair's_order": {"agree": 3, "disagree": 0}}, "PBE0-D3(BJ) against ωB97M-V": {"on_each_member's_sign": {"agree": 3, "disagree": 0}, "on_each_pair's_order": {"agree": 3, "disagree": 0}, "mean_difference": 0.137, "mean_absolute_difference_as_percent_of_the_mean_size": 1.1, "mean_absolute_difference_in_changes_between_members_as_percent_of_their_mean_size": 4.7}, "r²SCAN-D4 against ωB97M-V": {"on_each_member's_sign": {"agree": 3, "disagree": 0}, "on_each_pair's_order": {"agree": 3, "disagree": 0}, "mean_difference": 0.863, "mean_absolute_difference_as_percent_of_the_mean_size": 6.8, "mean_absolute_difference_in_changes_between_members_as_percent_of_their_mean_size": 11.5}, "B2GP-PLYP-D3(BJ) against ωB97M-V": {"on_each_member's_sign": {"agree": 3, "disagree": 0}, "on_each_pair's_order": {"agree": 3, "disagree": 0}, "mean_difference": 0.57, "mean_absolute_difference_as_percent_of_the_mean_size": 5.9, "mean_absolute_difference_in_changes_between_members_as_percent_of_their_mean_size": 52.3}, "CCSD(T) against ωB97M-V": {"on_each_member's_sign": {"agree": 3, "disagree": 0}, "on_each_pair's_order": {"agree": 3, "disagree": 0}, "mean_difference": 0.5, "mean_absolute_difference_as_percent_of_the_mean_size": 4.0, "mean_absolute_difference_in_changes_between_members_as_percent_of_their_mean_size": 9.0}}}, {"quantity": "the threshold at 0 K of dissociative attachment, with the electron on what remains, in eV", "methods_and_checks": ["A threshold is the least energy that an electron has to bring for the parts at rest, with no barrier or resonance calculated, and a negative one means that the step gives out energy. Single points in PySCF, in a triple-zeta basis with diffuse functions (quadruple zeta for CCSD(T)), on ωB97X-D3(BJ) structures, with a shared spin–orbit shift and, unless the value is vertical, zero-point energy. A member may never have been made. Each ion has the lowest form that any start reached. Other isomers weren't searched for, and may lie lower. Thresholds of attachment aren't checked against measurements."], "members": [{"member": "e⁻ + CrO → Cr⁻ + O", "note": "CCSD(T) is unsure, since its triples move it by 0.61 eV for this value. In the reference determinant of B2GP-PLYP-D3(BJ), CrO is a mixture of spins (⟨S²⟩ is 6.56, against 6.00 for a pure quintet), which makes B2GP-PLYP-D3(BJ) less sure.", "ωB97M-V": 3.65, "PBE0-D3(BJ)": 3.81, "r²SCAN-D4": 4.35, "B2GP-PLYP-D3(BJ)": 3.49, "CCSD(T)": 3.95}, {"member": "e⁻ + CrO2 → CrO⁻ + O", "note": "The methods disagree on the spin of CrO⁻: the quartet is lower in ωB97M-V, by up to 0.02 eV. The relaxed CrO⁻ is taken as the sextet in every method. ωB97M-V is 0.55 eV from CCSD(T) for this value, so the main value is unsure. Its own record has more doubts.", "ωB97M-V": 3.88, "PBE0-D3(BJ)": 3.78, "r²SCAN-D4": 4.19, "B2GP-PLYP-D3(BJ)": 4.57, "CCSD(T)": 4.43}, {"member": "e⁻ + CrO3 → CrO2⁻ + O", "note": "ωB97M-V is 1.03 eV from CCSD(T) for this value, so the main value is unsure. CCSD(T) is unsure, since its triples move it by 1.90 eV for this value. Its own record has more doubts.", "ωB97M-V": 1.41, "PBE0-D3(BJ)": 1.45, "r²SCAN-D4": 2.5, "B2GP-PLYP-D3(BJ)": 3.67, "CCSD(T)": 2.44}], "agreement": {"margin": 0.05, "all methods": {"on_each_member's_sign": {"agree": 3, "disagree": 0}, "on_each_pair's_order": {"agree": 1, "disagree": 2}}, "PBE0-D3(BJ) against ωB97M-V": {"on_each_member's_sign": {"agree": 3, "disagree": 0}, "on_each_pair's_order": {"agree": 2, "disagree": 0, "too_close_to_tell": 1}, "mean_difference": 0.0333, "mean_absolute_difference_as_percent_of_the_mean_size": 3.4, "mean_absolute_difference_in_changes_between_members_as_percent_of_their_mean_size": 10.5}, "r²SCAN-D4 against ωB97M-V": {"on_each_member's_sign": {"agree": 3, "disagree": 0}, "on_each_pair's_order": {"agree": 2, "disagree": 1}, "mean_difference": 0.7, "mean_absolute_difference_as_percent_of_the_mean_size": 23.5, "mean_absolute_difference_in_changes_between_members_as_percent_of_their_mean_size": 31.6}, "B2GP-PLYP-D3(BJ) against ωB97M-V": {"on_each_member's_sign": {"agree": 3, "disagree": 0}, "on_each_pair's_order": {"agree": 2, "disagree": 1}, "mean_difference": 0.93, "mean_absolute_difference_as_percent_of_the_mean_size": 34.8, "mean_absolute_difference_in_changes_between_members_as_percent_of_their_mean_size": 98.0}, "CCSD(T) against ωB97M-V": {"on_each_member's_sign": {"agree": 3, "disagree": 0}, "on_each_pair's_order": {"agree": 3, "disagree": 0}, "mean_difference": 0.627, "mean_absolute_difference_as_percent_of_the_mean_size": 21.0, "mean_absolute_difference_in_changes_between_members_as_percent_of_their_mean_size": 29.6}}}]}